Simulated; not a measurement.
{"film": "amorphous In–Zn oxide (In:Zn = 1:5)", "defect": "one added H", "method": "Plane-wave PAW DFT in VASP 6.6.1, with the potentials In_d, Ga_d_GW, Zn, O and H, at 450 eV, in a periodic amorphous cell of about 72 metal atoms, made self-consistent at the one k-point (¼, ¼, ¼). Each run begins with a rough one in PBEsol, which in a charged cell gives a BRMIX warning, as it starts from neutral atoms. Every run is a single point at a structure that r²SCAN relaxed in our DFT code, in a cell that a learned potential had quenched. A defect's structure is a minimum from a search about one site. It needn't be the lowest there, nor its charge the stable one. The cell has one defect for about 100 O, and a uniform background cancels any charge. Its O are matched to the perfect film's by the least movement, which also names any vacant site, and a distance from the defect is from the nearest of that site and its H. r²SCAN and LAK are meta-GGAs, and HSE06 is a screened hybrid. A shift is a core electron's binding energy, as XPS sees it, less its element's mean in the perfect cell. An initial-state shift has no hole, and is that of the depth of r²SCAN's 1s level, for the metals too. A shift with the hole comes from the cost in total energy of taking an electron from one atom's O 1s, In 3d, Ga 2p or Zn 2p shell and out of the cell, while the valence electrons relax, without spin, and the atoms and the other core electrons are held. That cost less the 1s level's depth is set against its mean over eight O, or two atoms of that metal, drawn at random from the perfect cell, and the difference is added to the initial-state shift. A defect's cell is aligned with the perfect one on the levels of the half of the atoms that lie furthest from the defect. The atoms described are any hydroxyl's O, the nearest metal to any H on metal and, where electrons are trapped, the nearby metal or pair of metals whose spheres gain most s electrons in r²SCAN. Beside an H, those must also match the metals that hold the electrons in our DFT code. If that leaves no O or no metal, the most changed one is added, which is that within 4 Å whose 1s level the defect moves most, up or down. In, Ga and Zn count as bonded to O within 2.65, 2.35 and 2.5 Å, and to H within 2.45, 2.2 and 2.25, and H to O within 1.3.", "film's_making": "The film is modelled by 6 cubic, periodic and stoichiometric cells of 150 atoms, with no surface and no hydrogen of their own. A learned potential cooled each from a melt, at 30 K/ps from 1,900 to 700 K, at no pressure. Most compositions were cooled more slowly, but those like this one then tend to crystallise. 2 more of this film's cells were dropped for beginning to crystallise. r²SCAN relaxed the cells to zero pressure, though a cube keeps a shear stress of about 1 GPa, and aged them: it put a vacancy (neutral, and +2) or a proton at each O, or a hydride beside each metal atom, relaxed, undid that and relaxed again, and kept any form that was over 0.04 eV lower with no O–O or metal–metal bond. A wider search can still find lower ones. A sputtered or ALD film isn't made so, and its structure may differ.", "known_errors": "An initial-state shift can have the wrong sign beside a defect: in our first 450 or so defects, r²SCAN's hole added 0.4 to 1.0 eV at a hydroxyl, and took 0.3 to 1.0 eV from a metal with trapped electrons, 0.2 ± 0.1 from a hydride's metal and 0.1 ± 0.2 from an O beside a vacancy. Beside a charged defect that was alone, with no free carriers, the shifts would be roughly 0.2 eV higher for each positive charge and lower for each negative one, which can be 100% of them, and that isn't added. The few drawn atoms leave the zero of the shifts with a hole unsure by about 0.04 eV, or 8% of a shift of 0.5 eV. In five defects' cells, a cutoff of 600 eV or four k-points moved r²SCAN's shifts by at most 0.01 eV, or 2% of their mean size. Between gases, such shifts were within about 5% of those of PySCF with all electrons, though each metal had only two or three gases. No larger cell was tried, and no second code has repeated a film.", "lab_check": "Against hydroxyls' measured O 1s shifts in eight crystalline hydroxides and oxyhydroxides, r²SCAN's were 14% (0.16 eV) off on average, mostly too small, which passes our bar of 25%. LAK's and HSE06's were 12% off. In amorphous InGaZnO₄, ZnGa₂O₄ and ZnAl₂O₄, seven separations of O 1s from a metal's line, less the same in that metal's own oxide, were 92% (0.23 eV) off in r²SCAN, which misses that bar, though the sources themselves scatter by 0.1 to 0.3 eV. The shifts of metal–metal bonds in GaSe and InSe had the right sign and were 33% too small, but are too few for a test. No shift at a vacancy or a hydride was checked.", "series": "XPS shifts: added H atoms in amorphous In–Zn oxide (In:Zn = 1:5)", "cell": {"name": "cell 2, site 94", "atoms_with_no_defect": "In12 Zn60 O78", "side_Å": 12.24, "film's_density_g/cm³": 5.92}, "charge": "+1", "hydrogen_is": "a hydroxyl", "atoms_within_4_Å_of_the_defect_or_described_below,_by_their_numbers_in_this_cell,_xyz_in_Å": "H 150: 0.00 0.00 0.00; O 94: -0.33 -0.17 -0.89; Zn 39: -1.05 -2.04 -0.49; Zn 25: -1.34 1.67 -1.01; O 125: -0.80 -1.70 1.46; O 119: -0.11 2.32 0.56; Zn 71: 1.36 -0.30 -1.94; Zn 56: 1.07 -1.27 1.92; O 85: 2.18 -1.37 0.38; O 109: 1.46 0.72 2.33; Zn 30: -2.30 -0.44 1.67; Zn 61: -0.35 1.59 2.39; In 8: 2.02 1.99 0.67; O 100: -2.81 0.84 0.29; O 135: 2.14 1.46 -1.45; O 138: 0.08 -3.49 -1.05; O 102: -2.87 -2.04 -1.09; O 77: 2.07 -2.13 -2.26; O 84: 0.40 -0.68 -3.67; O 130: -1.73 0.59 3.30; O 127: -1.45 1.87 -2.97; Zn 47: 2.17 -3.10 -0.53; Zn 38: 3.75 -0.72 1.14", "about_this_form": ["A wider search in r²SCAN has since found a lower form at this site and charge.", "The film doesn't go back once this defect is undone, so its changes include a lasting rearrangement."], "atoms": [{"line": "O 1s of atom 94", "is": "a hydroxyl's O", "neighbours_(and_how_many_O_each_metal_has)": "Zn at 1.99 Å (4 O), Zn at 2.04 Å (4 O), Zn at 2.10 Å (5 O); H at 0.966 Å", "from_the_defect_Å": 0.97, "in_the_perfect_film": "Zn at 1.93 Å (4 O), Zn at 1.99 Å (4 O), Zn at 2.04 Å (4 O), Zn at 2.07 Å (5 O)", "moved_from_there_Å": 0.38, "initial-state_shift_in_r²SCAN_eV": 0.78, "of_which_the_change_from_the_perfect_film_eV": 1.0, "shift_with_the_hole_eV": {"r²SCAN": 1.7, "LAK": 1.85, "HSE06": 1.7}}, {"line": "Zn 2p of atom 38", "is": "the most changed metal within 4 Å", "neighbours": "O at 1.86, 1.93 and 1.96 Å; nearest metal Zn at 2.85 Å", "from_the_defect_Å": 3.99, "in_the_perfect_film": "O at 1.91, 1.95 and 1.97 Å; nearest metal Zn at 2.94 Å", "moved_from_there_Å": 0.27, "initial-state_shift_in_r²SCAN_eV": 0.67, "of_which_the_change_from_the_perfect_film_eV": -0.36, "shift_with_the_hole_eV": {"r²SCAN": 0.55, "LAK": 0.57, "HSE06": 0.58}}], "other_atoms_within_4_Å": {"columns": "the atom (and its neighbours), its distance from the defect in Å, its initial-state shift in r²SCAN, and the change in that from the perfect film, in eV", "rows": ["Zn 39 (4 O) 2.34 -0.13 0.12", "Zn 25 (5 O) 2.37 -0.30 -0.09", "O 125 (Zn4) 2.38 0.41 0.34", "O 119 (InZn3) 2.39 0.10 -0.09", "Zn 71 (4 O) 2.39 -0.04 -0.04", "Zn 56 (4 O) 2.54 0.08 -0.17", "O 85 (Zn3, was Zn4) 2.60 -0.51 -0.62", "O 109 (InZn3) 2.84 0.12 -0.52", "Zn 30 (4 O) 2.87 0.01 0.05", "Zn 61 (4 O) 2.89 0.20 -0.21", "In 8 (5 O) 2.91 0.26 -0.19", "O 100 (Zn4) 2.95 -0.02 -0.04", "O 135 (InZn3) 2.97 0.53 -0.11", "O 138 (InZn3) 3.64 -0.13 0.03", "O 102 (InZn3) 3.69 0.04 0.02", "O 77 (InZn3) 3.73 -0.37 -0.26", "O 84 (In2Zn2) 3.76 -0.31 -0.28", "O 130 (Zn4) 3.77 0.24 -0.03", "O 127 (InZn3) 3.80 -0.15 -0.13", "Zn 47 (5 O) 3.82 -0.46 -0.17"]}, "initial-state_shifts_in_r²SCAN_of_the_cell's_77_O_other_than_a_hydroxyl's": {"mean_change_from_the_perfect_film_of_the_12_within_4_Å_eV": -0.14, "greatest_eV": {"here": 0.67, "at_the_same_sites_in_the_perfect_film": 0.79}, "number_over_+0.8_eV": {"here": 0, "at_the_same_sites_in_the_perfect_film": 0}}, "rough_addition_to_the_shifts_beside_the_defect_if_it_were_alone,_with_no_background_or_free_carriers,_as_a_point_charge_in_the_film's_calculated_static_permittivity_eV": 0.23, "mean_seconds_for_one_hole_on_16_vCPUs,_with_the_last_two_starting_from_r²SCAN's_orbitals": {"the start in PBEsol": 162, "r²SCAN": 252, "LAK": 298, "HSE06": 1878}, "run_times": ["r²SCAN ground state, with core levels and field gradients, in VASP, 2 runs (150 to 151 atoms): 463 to 493 s each on 16 vCPUs (AMD EPYC, Intel Xeon).", "single points with a core hole in r²SCAN, then LAK, then HSE06, in VASP, 2 runs (151 atoms): 2,546 to 2,637 s each on 16 vCPUs (AMD EPYC).", "LAK ground state, with core levels and field gradients, in VASP (151 atoms): 517 s on 16 vCPUs (AMD EPYC).", "HSE06 ground state, with core levels and field gradients, in VASP (151 atoms): 2,488 s on 16 vCPUs (AMD EPYC)."]}